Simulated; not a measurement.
{"formula": "Zr2Te4O11Cl2", "space_group": "P-1", "property": "one free layer's structure and bands, and the energy to peel it off the crystal", "method": {"name": "r²SCAN+rVV10, with HSE06 for the gap that is marked so", "program": "dft", "known_error": "In our tests its exfoliation energies lay within the wide scatter of measurements for three crystals and 35% under the one measurement for a fourth, the gaps of 11 monolayers were on average a fifth narrower than tunnelling spectra give on a substrate (which itself narrows them), and the ionisation energies of three dichalcogenides were within 0.15 eV of the usual values on a substrate, so that with the narrow gaps their affinities came out 0.4 to 0.6 eV too large, while wide-gap BN's ionisation energy was 1.5 eV too small. Those tests were all without HSE06."}, "notes": ["Here k is in the reciprocal vectors of the layer's cell.", "The layer's other figures leave out spin–orbit coupling.", "The shortest contact between the crystal's layers is Te–Cl.", "The layer was relaxed with about 14 Å of vacuum between its images, keeping its symmetry, and wasn't tested for distortions or unstable vibrations. Its cell is converged to about 0.3% by its stress, with any steps made between relaxations in fixed cells.", "The space group and the ground state are the bulk crystal's, as are the sizes of the errors in the later notes, though their warnings about the method hold for the layer too.", "The remaining notes are on the crystal's structure and ground state.", "The gap in r²SCAN+rVV10 is typically 20 to 30% too narrow, by our tests."], "caution": "Some of these results are doubtful; see the notes after them.", "structure": {"free_layer": {"layer_group_in_its_standard_setting": "p-1", "cell": {"a": 7.801, "b": 10.699, "gamma": 107.53}, "columns": ["element", "x", "y", "height_Å"], "atoms": [["Zr", 0.2758, 0.3882, -0.124], ["Zr", 0.7303, 0.108, -0.014], ["Zr", 0.2697, 0.892, 0.014], ["Zr", 0.7242, 0.6118, 0.124], ["Te", 0.5713, 0.3317, -2.367], ["Te", 0.0932, 0.6059, -2.351], ["Te", 0.6333, 0.8629, -2.334], ["Te", 0.0868, 0.1194, -2.146], ["Te", 0.9132, 0.8806, 2.146], ["Te", 0.3667, 0.1371, 2.334], ["Te", 0.9068, 0.3941, 2.351], ["Te", 0.4287, 0.6683, 2.367], ["Cl", 0.4686, 0.1319, -3.923], ["Cl", 0.8972, 0.828, -3.736], ["Cl", 0.1028, 0.172, 3.736], ["Cl", 0.5314, 0.8681, 3.923], ["O", 0.3274, 0.262, -1.74], ["O", 0.2056, 0.4863, -1.731], ["O", 0.8267, 0.0115, -1.703], ["O", 0.2406, 0.7533, -1.517], ["O", 0.6895, 0.2383, -1.392], ["O", 0.6577, 0.7311, -1.248], ["O", 0.1716, 0.0019, -1.23], ["O", 0.898, 0.562, -1.205], ["O", 0.5289, 0.9385, -0.878], ["O", 0.5544, 0.4432, -0.841], ["O", 0.0294, 0.2126, -0.654], ["O", 0.9706, 0.7874, 0.654], ["O", 0.4456, 0.5568, 0.841], ["O", 0.4711, 0.0615, 0.878], ["O", 0.102, 0.438, 1.205], ["O", 0.8284, 0.9981, 1.23], ["O", 0.3423, 0.2689, 1.248], ["O", 0.3105, 0.7617, 1.392], ["O", 0.7594, 0.2467, 1.517], ["O", 0.1733, 0.9885, 1.703], ["O", 0.7944, 0.5137, 1.731], ["O", 0.6726, 0.738, 1.74]], "relaxed_in": "r²SCAN+rVV10"}, "bulk_crystal": {"cell": {"a": 7.81, "b": 9.304, "c": 10.255, "alpha": 110.14, "beta": 107.62, "gamma": 98.93}, "sites": [["Zr", "2i", 0.1136, 0.3889, 0.3808], ["Zr", "2i", 0.3753, 0.1099, 0.1091], ["Te", "2i", 0.0148, 0.2705, 1.0014], ["Te", "2i", 0.2194, 0.0282, 0.7363], ["Te", "2i", 0.2554, 0.5006, 0.7919], ["Te", "2i", 0.483, 0.771, 0.4692], ["Cl", "2i", 0.1031, 0.8816, 0.3716], ["Cl", "2i", 0.3672, 0.6078, 0.1083], ["O", "2i", 0.0704, 0.8272, 0.6773], ["O", "2i", 0.0691, 0.6055, 0.8316], ["O", "2i", 0.1089, 0.4905, 0.6], ["O", "2i", 0.1765, 0.1381, 0.9173], ["O", "2i", 0.1728, 0.9114, 0.0553], ["O", "2i", 0.1836, 0.2597, 0.1773], ["O", "2i", 0.2917, 0.5907, 0.4141], ["O", "2i", 0.3242, 0.3256, 0.5122], ["O", "2i", 0.415, 0.0116, 0.8923], ["O", "2i", 0.4419, 0.6762, 0.837], ["O", "2i", 0.4889, 0.1333, 0.3302]], "relaxed_in": "r²SCAN+rVV10", "starting_structure": "a measured one from the Crystallography Open Database"}}, "values": {"exfoliation_energy_meV_per_Å2": 32.5, "exfoliation_energy_meV_per_atom": 69, "exfoliation_energy_without_relaxing_the_layer_meV_per_Å2": 42.4, "layer_band_gap_eV": 4.06, "layer_gap_is_direct": null, "layer_least_direct_gap_eV": 4.07, "layer_least_direct_gap_at": "a point near k = (0.22, −0.25)", "layer_band_gap_hse06_eV": 4.84, "layer_band_gap_with_spin_orbit_eV": 4.01, "layer_ionisation_energy_eV": 7.2, "layer_electron_affinity_eV": 3.14, "layer_magnetic_order": "none", "layer_thickness_between_outermost_nuclei_Å": 7.85, "layer_strain_when_freed_percent": {"least": -0.7, "greatest": -0.1}, "layer_spacing_in_the_crystal_Å": 7.96, "shortest_contact_between_layers_Å": 3.24}, "ground_state": {"method": "r²SCAN+rVV10", "program": "dft", "energy_above_hull_meV_per_atom": 0, "magnetic_order": "none"}, "notes_on_the_results": {"notes": ["The layer's gap comes out indirect, with its valence top at a point near k = (0.22, −0.14) and its conduction bottom at a point near k = (0.28, −0.44), but by under 0.1 eV, too little for the method to settle.", "In HSE06, by the DFT code, at the same positions and without spin–orbit coupling, the layer's gap is 4.84 eV, direct or nearly so. The crystal's gap in HSE06 is 4.19 eV.", "In the DFT code's r²SCAN+rVV10, the layer's gap is 4.01 eV with spin–orbit coupling and 4.06 eV without."]}, "run_times": {"this_property": ["r²SCAN+rVV10 single point, 15 runs (38 atoms): from 13 s (9 k-points, cell with vacuum) to 25 s (36 k-points) on 16 vCPUs (AMD EPYC), summing to 4.4 min.", "r²SCAN+rVV10 relaxation in a fixed cell, 5 runs (38 atoms, 9 k-points, cell with vacuum): from 29 s (7 steps) to 41 s (9 steps) on 16 vCPUs (AMD EPYC), summing to 2.9 min.", "r²SCAN+rVV10 single point with band energies, 6 runs (38 atoms, cell with vacuum): from 30 s (6 k-points, bands at 15 k-points) to 79 s (6 k-points, bands at 41 k-points) on 16 vCPUs (AMD EPYC), summing to 5.0 min.", "HSE06 single point with band energies, 2 runs (38 atoms): 37 s (12 k-points, bands at 4 k-points) and 61 s (4 k-points, bands at 3 k-points, cell with vacuum) on 32 vCPUs (AMD EPYC).", "r²SCAN+rVV10+SOC single point with band energies (38 atoms, 6 k-points, bands at 13 k-points, cell with vacuum): 68 s on 16 vCPUs (AMD EPYC).", "Together these used 4.5 vCPU-hours."]}}